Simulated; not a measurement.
{"series": "Na on Zn's site in different crystals, at a charge of −1, as a scatterer of heat", "what_changes": "the host, in order of its own conductivity", "about": "These values are gathered from the members' own records, and the series may have further members that aren't given here. A pair of members is compared in the methods that have both. The methods disagree on it if two put it in opposite orders, each by more than any stated margin, and it's otherwise too close to tell if one is within that margin. Signs are counted likewise. A percentage is null where the mean size is within the margin. Agreement between methods doesn't show that they're right.", "quantities": [{"quantity": "the thermal resistivity that 1e20 defects per cm³ add at 300 K, in m K/kW", "methods_and_checks": ["Each value is from VASP's force constants in that method, our T-matrix for one defect, and phono3py's Boltzmann equation, with our own sum over the three lowest branches. HSE06 and PBEsol take part of their force constants from r²SCAN, so the three aren't independent. Scattering by free carriers is left out, and for dopants that give them the measured added resistivity is typically four times r²SCAN's. For other impurities r²SCAN's is typically off by a factor of 1.6, either way. Both missed our pass mark of 1.5. Defects nearly always lower the conductivity, so the tally of signs says little here."], "members": [{"member": "ordered InGaZnO4", "r²SCAN": 3.44, "HSE06": 3.31, "PBEsol": 3.61}, {"member": "ZnO", "r²SCAN": 4.89, "HSE06": 4.09, "PBEsol": 4.85}], "agreement": {"all methods": {"on_each_member's_sign": {"agree": 2, "disagree": 0}, "on_each_pair's_order": {"agree": 1, "disagree": 0}}, "HSE06 against r²SCAN": {"on_each_member's_sign": {"agree": 2, "disagree": 0}, "on_each_pair's_order": {"agree": 1, "disagree": 0}, "mean_difference": -0.465, "mean_absolute_difference_as_percent_of_the_mean_size": 11.2, "mean_absolute_difference_in_changes_between_members_as_percent_of_their_mean_size": 46.2}, "PBEsol against r²SCAN": {"on_each_member's_sign": {"agree": 2, "disagree": 0}, "on_each_pair's_order": {"agree": 1, "disagree": 0}, "mean_difference": 0.065, "mean_absolute_difference_as_percent_of_the_mean_size": 2.5, "mean_absolute_difference_in_changes_between_members_as_percent_of_their_mean_size": 14.5}}}, {"quantity": "the fall in the conductivity, as a mean over directions, at 300 K with 1e20 defects per cm³, in per cent", "methods_and_checks": ["Each value is from VASP's force constants in that method, our T-matrix for one defect, and phono3py's Boltzmann equation, with our own sum over the three lowest branches. HSE06 and PBEsol take part of their force constants from r²SCAN, so the three aren't independent. Scattering by free carriers is left out, and for dopants that give them the measured added resistivity is typically four times r²SCAN's. For other impurities r²SCAN's is typically off by a factor of 1.6, either way. Both missed our pass mark of 1.5. Defects nearly always lower the conductivity, so the tally of signs says little here."], "members": [{"member": "ordered InGaZnO4", "r²SCAN": 7.8, "HSE06": 7.8, "PBEsol": 7.8}, {"member": "ZnO", "r²SCAN": 18.2, "HSE06": 17.4, "PBEsol": 17.6}], "agreement": {"margin": 1.0, "all methods": {"on_each_member's_sign": {"agree": 2, "disagree": 0}, "on_each_pair's_order": {"agree": 1, "disagree": 0}}, "HSE06 against r²SCAN": {"on_each_member's_sign": {"agree": 2, "disagree": 0}, "on_each_pair's_order": {"agree": 1, "disagree": 0}, "mean_difference": -0.4, "mean_absolute_difference_as_percent_of_the_mean_size": 3.1, "mean_absolute_difference_in_changes_between_members_as_percent_of_their_mean_size": 7.7}, "PBEsol against r²SCAN": {"on_each_member's_sign": {"agree": 2, "disagree": 0}, "on_each_pair's_order": {"agree": 1, "disagree": 0}, "mean_difference": -0.3, "mean_absolute_difference_as_percent_of_the_mean_size": 2.3, "mean_absolute_difference_in_changes_between_members_as_percent_of_their_mean_size": 5.8}}}, {"quantity": "the guest's mean stiffness against being moved alone, as a change in per cent from that of the atom that it replaces", "methods_and_checks": ["Each value is from VASP's force constants in that method, our T-matrix for one defect, and phono3py's Boltzmann equation, with our own sum over the three lowest branches. HSE06 and PBEsol take part of their force constants from r²SCAN, so the three aren't independent. Scattering by free carriers is left out, and for dopants that give them the measured added resistivity is typically four times r²SCAN's. For other impurities r²SCAN's is typically off by a factor of 1.6, either way. Both missed our pass mark of 1.5."], "members": [{"member": "ordered InGaZnO4", "r²SCAN": -32.0, "HSE06": -36.0, "PBEsol": -35.0}, {"member": "ZnO", "r²SCAN": -40.0, "HSE06": -42.0, "PBEsol": -41.0}], "agreement": {"margin": 2.0, "all methods": {"on_each_member's_sign": {"agree": 2, "disagree": 0}, "on_each_pair's_order": {"agree": 1, "disagree": 0}}, "HSE06 against r²SCAN": {"on_each_member's_sign": {"agree": 2, "disagree": 0}, "on_each_pair's_order": {"agree": 1, "disagree": 0}, "mean_difference": -3.0, "mean_absolute_difference_as_percent_of_the_mean_size": 8.3, "mean_absolute_difference_in_changes_between_members_as_percent_of_their_mean_size": 25.0}, "PBEsol against r²SCAN": {"on_each_member's_sign": {"agree": 2, "disagree": 0}, "on_each_pair's_order": {"agree": 1, "disagree": 0}, "mean_difference": -2.0, "mean_absolute_difference_as_percent_of_the_mean_size": 5.6, "mean_absolute_difference_in_changes_between_members_as_percent_of_their_mean_size": 25.0}}}]}